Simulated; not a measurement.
{"formula": "ZrTiGa2", "space_group": "P4/mmm", "property": "plasma frequency and Fermi velocity", "method": {"name": "r²SCAN", "program": "The DFT code and BoltzTraP2 26.3.1", "known_error": "In our tests on 28 metals, its plasma frequencies missed the measured ones by 13% in the median and were mostly too high, most of all in the magnets Fe and FeSn, at 1.7 and 2.6 times the measured."}, "notes": ["BoltzTraP2 interpolated the bands from 1668 irreducible k-points. The sums over the Fermi surface are at 300 K, without spin–orbit coupling, averaged over magnetic domains. The plasma frequency is Drude's, unscreened. All electrons are taken to have one mean free path λ, which isn't calculated. Correlations that make electrons heavier are left out.", "These are the figures of the magnetic order that is given, and can change much with that order.", "The remaining notes are on the crystal's structure and ground state.", "r²SCAN can give a metal moments that are too large, or that the real one lacks, and can choose the wrong order."], "caution": "The crystal's structure or ground state is in some doubt; see the notes after the results.", "values": {"plasma_frequency_eV": 4.1, "rms_fermi_velocity_1e5_m_per_s": 4.73, "resistivity_times_mean_free_path_1e-16_ohm_m2": 15.4, "lowest_plasma_frequency_eV": 3.9, "highest_plasma_frequency_eV": 4.19, "resistivity_times_mean_free_path_along_best_axis_1e-16_ohm_m2": 14.8, "resistivity_times_mean_free_path_along_worst_axis_1e-16_ohm_m2": 17.0}, "structure": {"cell": {"a": 4.116, "c": 4.064}, "sites": [["Zr", "1a", 0, 0, 0], ["Ti", "1c", 0.5, 0.5, 0], ["Ga", "2e", 0, 0.5, 0.5]], "relaxed_in": "r²SCAN", "starting_structure": "a calculated one from the Alexandria database"}, "ground_state": {"method": "r²SCAN", "program": "dft", "energy_above_hull_meV_per_atom": 88, "magnetic_order": "antiferromagnetic"}, "notes_on_the_results": {"notes": ["The plasma frequency is 4.19 eV in the ab plane and 3.90 along c, with a root mean square of 4.10. On their own k-mesh, these sums have 0.49 states per eV and atom at the Fermi level.", "The resistivity times λ is 14.8 × 10⁻¹⁶ Ω m² in the ab plane and 17.0 along c, with a harmonic mean of 15.4.", "The remaining notes are on the crystal's structure and ground state.", "In its magnetic order, a distortion strains the crystal by up to 0.4%, which is averaged out in the structure that is given."]}, "run_times": {"this_property": ["r²SCAN single point with band energies, 8 runs (8 atoms, 700 k-points, spin-polarised): from 18 s (bands at 97 k-points) to 52 s (bands at 834 k-points) on 16 vCPUs (AMD EPYC), summing to 3.9 min.", "BoltzTraP2, band interpolation and Boltzmann transport, 4 runs (8 atoms, 12 bands): from 5 s (97 irreducible k-points) to 21 s (1,668 irreducible k-points) on 4 vCPUs (Intel Xeon), summing to 44 s.", "Together these used 66 vCPU-minutes."]}}